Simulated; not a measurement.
{"formula": "KZn(HPO4)(H2PO4)·H2O", "space_group": "P-1", "property": "band gap", "method": {"name": "HSE06, without phonons or spin–orbit coupling, but for the values that name the coupling", "program": "dft"}, "caution": "The crystal's structure or ground state is in some doubt; see the notes after the results.", "values": {"band_gap_eV": 6.52, "gap_type": "direct", "valence_top_at": "Γ", "conduction_bottom_at": "Γ", "least_direct_gap_eV": 6.52, "band_gap_with_spin_orbit_eV": 6.52}, "structure": {"cell": {"a": 7.576, "b": 7.809, "c": 7.928, "alpha": 64.64, "beta": 84.81, "gamma": 72.64}, "sites": [["K", "2i", 0.1374, 0.2776, 0.2202], ["Zn", "2i", 0.2595, 0.7321, 0.03], ["H", "2i", 0.1429, 0.7861, 0.4314], ["H", "2i", 0.2034, 0.4209, 0.5703], ["H", "2i", 0.4436, 0.8323, 0.2748], ["H", "2i", 0.4729, 0.7977, 0.542], ["H", "2i", 0.4576, 0.0203, 0.7318], ["P", "2i", 0.0804, 0.1792, 0.7405], ["P", "2i", 0.3799, 0.5488, 0.7452], ["O", "2i", 0.0298, 0.6993, 0.1578], ["O", "2i", 0.0479, 0.9007, 0.3351], ["O", "2i", 0.1615, 0.3122, 0.5608], ["O", "2i", 0.2359, 0.0036, 0.86], ["O", "2i", 0.2594, 0.5655, 0.9068], ["O", "2i", 0.2623, 0.585, 0.5807], ["O", "2i", 0.436, 0.932, 0.3218], ["O", "2i", 0.4747, 0.6546, 0.1865], ["O", "2i", 0.4843, 0.7133, 0.6812]], "relaxed_in": "r²SCAN", "starting_structure": "a measured one from the Crystallography Open Database"}, "ground_state": {"method": "r²SCAN", "program": "dft", "energy_above_hull_meV_per_atom": 0, "band_gap_eV": 5.25, "magnetic_order": "none"}, "notes_on_the_results": {"notes": ["Spin–orbit coupling doesn't change the gap in r²SCAN on this structure, and so is taken not to change HSE06's.", "The remaining notes are on the crystal's structure and ground state.", "Learned potentials relaxed some other structures of this formula and put them higher, and DFT didn't calculate them, so one may still be lower."], "on_the_method": {"known_error": "In our tests on 19 crystals other than halides to which it gave over 6 eV, HSE06 missed the measured gap, mostly an edge of absorption, by 0.65 eV on average, and was usually too narrow."}}, "run_times": {"this_property": ["HSE06 single point with band energies (36 atoms, 18 k-points, bands at 6 k-points): 33 s on 16 vCPUs (AMD EPYC).", "r²SCAN+SOC single point with band energies (36 atoms, 3×3×3 k-mesh, with a search for the band edges over many further k-points): 28 s on 16 vCPUs (AMD EPYC).", "Together these used 16 vCPU-minutes.", "Of these, the runs added for a study of the band edges with spin–orbit coupling (methods run: r²SCAN+SOC) used 7.5 vCPU-minutes.", "A calculation may also rest on runs that weren't added for it."]}}